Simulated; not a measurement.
{"property": "core-level binding energies and their shifts (XPS)", "surface": "bare Co(0001)", "species": "CoCp2 (bis(cyclopentadienyl)cobalt), after a reaction on the surface. It is split into C10H8Co (bonded to the surface's Co) and 2 × H (bonded to the surface's Co). Within the adsorbate 2 C–H bonds opened.", "structure_from": "r²SCAN+rVV10 in our DFT code relaxed it, after a search with a learned potential. That search was for the whole adsorbate and met this product on the way, so other products may lie lower, and the barrier to it wasn't calculated. In that functional it lies at -2.36 eV from the clean slab and the free adsorbate.", "series": ["Core levels of the products of the adsorption of compounds of Co on bare Co(0001), changing the ligands", "Core levels of the products of the adsorption of the compounds MCp2 on bare Co(0001), changing the central atom M", "Core levels of the products of the adsorption of CoCp2 on the close-packed faces of bare metals, changing the metal", "Core levels of the products of the adsorption of CoCp2 on the metals, nitrides and oxides that meet in selective deposition, changing the surface"], "slab": "The slab was cut from the bulk crystal, with 4 atomic layers. The lowest 2 are held at the bulk's places. Here its cell has 65 Co, 10 C and 10 H in all, on 0.84 nm², which makes 1.19 of the added species per nm².", "definition": "A binding energy is the energy that takes one electron out of that atom's core shell, with the other electrons relaxed and the nuclei held, as in the main line of an X-ray photoelectron spectrum (XPS). It counts from the Fermi level. For a shift from a gas, the clean face's work function is added. A shift is this line less the other, so that a positive one is a higher binding energy. Its initial-state part is the change in the depth of the shell's Kohn–Sham level without a hole, and its final-state part is the rest, which is negative where the hole is better screened. Satellites, multiplets and vibrations are left out.", "method": "Plane-wave PAW DFT in VASP 6.6.1, in r²SCAN, RPBE and PBEsol, all on that one structure, with a cutoff of 450 eV, real-space projectors, Gaussian smearing of 0.15 eV, a shifted 3×3 mesh, and the Coulomb kernel cut off across the vacuum. The PAW files are Co, C and H. Each energy is the difference of two self-consistent total energies, with and without the hole (ΔSCF). The hole is spherical and has no spin, and the rest of the core is frozen. The runs are spin-polarised, with a free moment. The electron goes to the Fermi level. Our own classical correction, for a charge and its mirror image with the calculated dipole, takes out the repulsion of the hole's periodic images. Charges are Bader's, from critic2, and count the hole's own. They're only a rough guide to a shift, since a hole makes its atom's basin swell, and the border between two atoms of one element moves easily. So a species' gain of Bader electrons overstates what the hole draws from the slab, most of all where its atom is bonded to the surface. A bond here is a distance within about 0.4 Å of the sum of two covalent radii.", "scale": "The calculation gives only differences, so each functional is made to match one measured line of each element, which no shift depends on: Co 2p3/2 at 778.06 eV from the Fermi level in CoTe₂ (as given by Shelke et al., 2025); C 1s at 290.84 eV in CH4 gas (as given by Wang and Chong, 2025).", "known_errors": "Our lab check was on faces of metals, clean and with atoms or small molecules. r²SCAN missed 19 measured shifts of the substrate's own top atoms by 0.07 eV on average, or 20% of their mean size (RPBE by 0.06 eV and PBEsol by 0.06 eV), and by 0.1 at most, and had the right sign in 15 of the 15 of 0.2 eV or more. It missed 34 binding energies by 0.20 eV on average, or 0.05% (RPBE by 0.26 eV and PBEsol by 0.27 eV), and by 0.7 at most. In a change of those from one species or surface to another it missed by 0.29 eV, or 23% of the changes' mean size. That met our own marks. It had no case like this one, with such a species on this sort of substrate, so these values' errors may be larger. A transition metal's own line in a compound is less sure: r²SCAN missed 6 measured shifts of Ti, Cr, Fe and Co between gases by 0.45 eV on average, or 18% (HSE06 by 0.30 eV). The scale of Co is set in a metallic crystal, and carries over to other materials less well. On such scales r²SCAN's binding energies of gases were off from measurements by -0.1 to +0.1 eV for Sn, -1.2 to -0.3 eV for Ti, -1.1 to -0.3 eV for Cr, +0.3 to +0.4 eV for Fe and +0.2 to +0.9 eV for Co (at most 0.3%), and no other element was tested. A distance between such a line and another element's has that error too, and shifts between like compounds should be surer. On the molecules by which we chose the PAW files, r²SCAN's shifts differed on average from those of all-electron PySCF, whose whole core relaxes, by 0.04 eV for Co (5%; 2 molecules; 0.17 eV in the final-state part alone) and 0.05 eV for C (1%; 10 molecules; 0.03 eV in the final-state part alone). In tests on Al, Cu or Ru, a line moved by 0.02 eV on average and 0.07 at most with the holes twice as far apart, at the same coverage (6 holes, in PBEsol); by 0.01 eV on average and 0.02 at most with a finer k-mesh (6 holes, in PBEsol); by 0.04 eV on average and 0.14 at most with a cutoff of 600 eV and exact projectors (6 holes, in r²SCAN). At the top of a tall species the holes' distance moved one by 0.11 eV. No thicker slab of a metal was tested. No shift of a surface species from a free molecule was checked against measurements, and such a one also has the error of the face's vacuum level. The lines are for this coverage, and include the field of the species in the other cells. In three PBEsol tests outside metals, a quarter of the coverage moved a line by 0.14 to 0.37 eV, or 14 to 27% of the species' change to the vacuum level. A line also depends on its structure: bonds 0.02 Å shorter moved one molecule's Hf 4f by 0.22 eV.", "substrate": {"about": "Its own lines are of a hole in a supercell of 36 atoms of the bulk crystal, at the slab's calculated lattice. The scales' crystals have lattices of their own, so even a pure metal's line can differ a little from the one that sets its scale.", "binding_energy_eV": {"Co 2p3/2": {"r²SCAN": 778.42, "RPBE": 778.29, "PBEsol": 778.35}}, "clean_face's_work_function_eV": {"r²SCAN": 5.01, "RPBE": 4.78, "PBEsol": 5.1}, "work_function_with_the_species_in_r²SCAN_eV": 2.92}, "lines": [{"line": "Co 2p3/2", "atom": "Co1", "which_is": "Co in C10H8Co, bonded to 10 C, and to Co of the surface", "atoms_like_it_with_itself": 1, "bond_lengths_ang": {"C": "2.02 to 2.13", "surface Co": [2.9]}, "height_over_the_clean_face's_outermost_heavy_atom_ang": 3.2, "binding_energy_eV": {"r²SCAN": 779.43, "RPBE": 779.48, "PBEsol": 779.49}, "shifts": [{"from": "the substrate's own line", "eV": {"r²SCAN": 1.01, "RPBE": 1.18, "PBEsol": 1.14}, "initial-state_part_in_r²SCAN_eV": 0.53, "final-state_part_in_r²SCAN_eV": 0.48}, {"from": "free CoCp(CO)2's Co bonded to 7 C", "eV": {"r²SCAN": -2.03, "RPBE": -2.07, "PBEsol": -1.83}, "initial-state_part_in_r²SCAN_eV": 1.17, "final-state_part_in_r²SCAN_eV": -3.2}], "in_r²SCAN": {"bader_charge_without_and_with_the_hole_e": [0.7, 0.58], "species'_gain_of_bader_electrons_with_the_hole": 1.11, "moment_without_and_with_the_hole_muB": [-0.29, -0.7], "correction_for_the_hole's_images_already_included_eV": 0.0}}, {"line": "C 1s", "atom": "C2", "which_is": "C in C10H8Co, bonded to 2 C and Co, and to 2 Co of the surface", "atoms_like_it_with_itself": 2, "bond_lengths_ang": {"C": [1.45, 1.46], "Co": [2.13], "surface Co": [1.95, 2.36]}, "height_over_the_clean_face's_outermost_heavy_atom_ang": 1.9, "binding_energy_eV": {"r²SCAN": 284.12, "RPBE": 284.21, "PBEsol": 284.37}, "shifts": [{"from": "free CH4's C bonded to 4 H", "eV": {"r²SCAN": -1.7, "RPBE": -1.85, "PBEsol": -1.36}, "initial-state_part_in_r²SCAN_eV": 2.77, "final-state_part_in_r²SCAN_eV": -4.47}], "in_r²SCAN": {"bader_charge_without_and_with_the_hole_e": [-0.29, -1.09], "species'_gain_of_bader_electrons_with_the_hole": 0.88, "correction_for_the_hole's_images_already_included_eV": 0.0}}, {"line": "C 1s", "atom": "C3", "which_is": "C in C10H8Co, bonded to H, 2 C and Co", "atoms_like_it_with_itself": 8, "bond_lengths_ang": {"H": [1.08], "C": [1.42, 1.45], "Co": [2.03]}, "height_over_the_clean_face's_outermost_heavy_atom_ang": 2.8, "binding_energy_eV": {"r²SCAN": 284.56, "RPBE": 284.58, "PBEsol": 284.67}, "shifts": [{"from": "free CH4's C bonded to 4 H", "eV": {"r²SCAN": -1.26, "RPBE": -1.48, "PBEsol": -1.06}, "initial-state_part_in_r²SCAN_eV": 2.85, "final-state_part_in_r²SCAN_eV": -4.11}], "in_r²SCAN": {"bader_charge_without_and_with_the_hole_e": [-0.14, -1.23], "species'_gain_of_bader_electrons_with_the_hole": 0.89, "range_of_the_like_atoms'_initial-state_shifts_from_this_one_eV": [-0.02, 0.22], "correction_for_the_hole's_images_already_included_eV": 0.0}}, {"line": "Co 2p3/2", "atom": "Co4", "which_is": "surface Co bonded to 9 Co, and to 2 C and Co of the species", "atoms_like_it_with_itself": 1, "bond_lengths_ang": {"Co": "2.46 to 2.58", "species C": [2.36, 2.36], "species Co": [2.9]}, "height_over_the_clean_face's_outermost_heavy_atom_ang": 0.3, "doubt": "The atom has a moment, so its measured line is split by the hole's spin, and this is only about the mean of those parts.", "binding_energy_eV": {"r²SCAN": 778.22, "RPBE": 778.04, "PBEsol": 778.11}, "shifts": [{"from": "the substrate's own line", "eV": {"r²SCAN": -0.2, "RPBE": -0.25, "PBEsol": -0.25}, "initial-state_part_in_r²SCAN_eV": -0.18, "final-state_part_in_r²SCAN_eV": -0.02}], "in_r²SCAN": {"bader_charge_without_and_with_the_hole_e": [0.2, 0.07], "moment_without_and_with_the_hole_muB": [1.84, 0.47], "correction_for_the_hole's_images_already_included_eV": 0.0}}, {"line": "Co 2p3/2", "atom": "Co5", "which_is": "surface Co bonded to 2 H and 9 Co", "atoms_like_it_with_itself": 1, "bond_lengths_ang": {"H": [1.73, 1.75], "Co": "2.45 to 2.47"}, "height_over_the_clean_face's_outermost_heavy_atom_ang": 0.1, "doubt": "The atom has a moment, so its measured line is split by the hole's spin, and this is only about the mean of those parts.", "binding_energy_eV": {"r²SCAN": 778.36, "RPBE": 778.17, "PBEsol": 778.21}, "shifts": [{"from": "the substrate's own line", "eV": {"r²SCAN": -0.06, "RPBE": -0.12, "PBEsol": -0.14}, "initial-state_part_in_r²SCAN_eV": -0.08, "final-state_part_in_r²SCAN_eV": 0.02}], "in_r²SCAN": {"bader_charge_without_and_with_the_hole_e": [0.12, 0.0], "moment_without_and_with_the_hole_muB": [1.71, 0.37], "correction_for_the_hole's_images_already_included_eV": 0.0}}, {"line": "Co 2p3/2", "atom": "Co6", "which_is": "surface Co bonded to 9 Co, and to C of the species", "atoms_like_it_with_itself": 2, "bond_lengths_ang": {"Co": "2.43 to 2.49", "species C": [1.95]}, "height_over_the_clean_face's_outermost_heavy_atom_ang": 0.1, "doubt": "The atom has a moment, so its measured line is split by the hole's spin, and this is only about the mean of those parts.", "binding_energy_eV": {"r²SCAN": 778.47, "RPBE": 778.3, "PBEsol": 778.34}, "shifts": [{"from": "the substrate's own line", "eV": {"r²SCAN": 0.06, "RPBE": 0.01, "PBEsol": -0.01}, "initial-state_part_in_r²SCAN_eV": 0.0, "final-state_part_in_r²SCAN_eV": 0.06}], "in_r²SCAN": {"bader_charge_without_and_with_the_hole_e": [0.1, -0.03], "moment_without_and_with_the_hole_muB": [1.64, 0.37], "correction_for_the_hole's_images_already_included_eV": 0.0}}, {"line": "Co 2p3/2", "atom": "Co7", "which_is": "surface Co bonded to H and 9 Co", "atoms_like_it_with_itself": 4, "bond_lengths_ang": {"H": [1.76], "Co": "2.41 to 2.49"}, "height_over_the_clean_face's_outermost_heavy_atom_ang": 0.0, "doubt": "The atom has a moment, so its measured line is split by the hole's spin, and this is only about the mean of those parts.", "binding_energy_eV": {"r²SCAN": 778.36, "RPBE": 778.16, "PBEsol": 778.2}, "shifts": [{"from": "the substrate's own line", "eV": {"r²SCAN": -0.06, "RPBE": -0.13, "PBEsol": -0.15}, "initial-state_part_in_r²SCAN_eV": -0.06, "final-state_part_in_r²SCAN_eV": 0.0}], "in_r²SCAN": {"bader_charge_without_and_with_the_hole_e": [0.08, -0.04], "moment_without_and_with_the_hole_muB": [1.82, 0.48], "range_of_the_like_atoms'_initial-state_shifts_from_this_one_eV": [-0.02, 0.04], "correction_for_the_hole's_images_already_included_eV": 0.0}}], "agreement_of_the_functionals": {"shifts_whose_sign_they_agree_on": 5, "shifts_whose_sign_they_disagree_on": 0, "other_shifts_within_0.1_eV_of_zero_in_one_or_more": 3, "their_mean_span": "0.20 eV, or 25% of the shifts' mean size"}, "clean_face's_top_atoms'_binding_energies_in_r²SCAN_eV": ["Co bonded to 9 Co, 0.0 Å deep: 778.28", "Co bonded to 12 Co, 1.9 Å deep: 778.47"], "structure": {"about": "In Å, with z along the outward normal. The atoms with lines are numbered, and the rest of the species and the slab's nearest atoms follow.", "cell_ang": [[9.853, 0.0, 0.0], [-4.927, 8.533, 0.0], [0.0, 0.0, 22.0]], "atoms": ["Co1 0.00 0.00 0.00", "C2 1.71 -0.08 -1.27", "C3 -1.58 1.21 -0.40", "Co4 0.00 -0.10 -2.90", "Co5 -2.47 4.18 -3.09", "Co6 -2.46 -0.08 -3.07", "Co7 -3.71 2.04 -3.15", "C 1.57 -1.22 -0.38", "C 1.59 -0.79 0.98", "C 1.66 0.63 0.99", "C 1.69 1.06 -0.37", "H 1.49 -2.25 -0.69", "H 1.52 -1.43 1.85", "H 1.65 1.27 1.86", "H 1.71 2.10 -0.68", "C -1.66 -0.61 1.00", "C -1.59 0.81 0.96", "C -1.71 0.05 -1.28", "C -1.68 -1.07 -0.35", "H -1.66 -1.23 1.88", "H -1.52 1.47 1.82", "H -1.49 2.24 -0.74", "H -1.69 -2.11 -0.65", "H -3.72 3.48 -2.12", "H -1.21 4.88 -2.10", "Co 2.45 -0.11 -3.07", "Co -2.47 2.76 -5.09", "Co -3.69 0.62 -5.09", "Co -4.94 2.75 -5.09", "Co -1.23 0.60 -5.04", "Co -3.70 4.89 -5.09", "Co -1.25 4.88 -5.09", "Co -4.93 -0.08 -3.21", "Co -6.17 2.03 -3.19", "Co -4.93 4.18 -3.13", "Co -3.71 6.31 -3.22", "Co -1.22 2.05 -3.20", "Co 0.00 4.18 -3.14", "Co -1.23 6.31 -3.15", "Co -3.69 -2.22 -3.19", "Co -2.48 -1.50 -5.10", "Co -1.24 -2.25 -3.22", "Co 1.23 2.08 -3.19", "Co 1.21 0.60 -5.04", "Co -0.01 -1.49 -5.08", "Co -2.47 -4.35 -3.20", "Co -6.18 0.62 -5.10"]}, "run_times": ["the ground state of a slab in VASP, in PBEsol and then RPBE and then r²SCAN (85 atoms): 4,668 s on 16 vCPUs (AMD EPYC).", "a core hole of a slab in VASP, in PBEsol and then RPBE and then r²SCAN, 7 runs (85 atoms): 5,156 to 9,278 s each on 16 vCPUs (AMD EPYC, Intel Xeon)."]}